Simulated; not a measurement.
{"property": "adsorption energy", "adsorbate": "Mo(CO)6", "adsorbate_name": "hexacarbonylmolybdenum", "adsorbate_formula": "C6MoO6", "surface": "bare rutile SnO₂(110)", "series": ["Adsorption of compounds of Mo on bare rutile SnO₂(110), changing the ligands", "Adsorption of Mo(CO)6 on bare oxides, changing the oxide", "Adsorption of Mo(CO)6 on rutile SnO₂(110), changing how the surface is ended"], "definition": "The energy of the slab with one adsorbate, less those of the relaxed clean slab and the free adsorbate, so that a negative one means binding. It has no zero-point, thermal or spin–orbit term.", "method": "Plane-wave PAW DFT, with a dipole correction and Gaussian smearing of 0.01 eV, extrapolated to none. r²SCAN+rVV10 relaxed the slabs at a cutoff of 570 eV with the Γ point. rev-vdW-DF2, RPBE-D3, HSE06-D3 and ωB97M-V are self-consistent single points on those structures, at 510 eV (570 for ωB97M-V). D3 is the dftd3 library's, with zero damping for RPBE and Becke–Johnson damping for HSE06. The free adsorbate is in a box, at Γ, relaxed from a conformer that the learned potential OrbMol chose. The DFT code's cutoffs are the middle of a smooth edge, and its single points have its search for lower electronic states. The slab's runs have no spin, and that with the adsorbate was tested for a magnetic state. Another of this case's structures may have a partly filled band, so this one and the clean slab also had single points with a Γ-centred 3×3 mesh. Those move its energy in r²SCAN+rVV10 only by 0.00 eV, and the first mesh's values are kept. The lowest few structures were ranked again on the denser mesh, which gives the other relaxed structures' energies.", "slab": "The slab was cut from the bulk crystal, with 4 trilayers, of which the lowest 2 are held. Its back is bare and relaxed. Its cell has 96 O and 48 Sn, and one adsorbate on one side, which is 0.78 per nm².", "search": "The learned potential PET-MAD with D3 and another learned potential proposed poses from 240 starts and 64 further moves. DFT took a few steps in 10 trials, and went on to relax 3. The search was for the whole molecule, and didn't look for its reactions, whose products may lie much lower. Starts were put in contact, so a barrier may lie between the gas and a structure here.", "known_errors": "Against 25 measured energies of small molecules on bare MgO, TiO₂ and ZnO, r²SCAN+rVV10 passed our check. It missed them by 0.12 eV on average (20% of their mean), always binding too strongly, and changes between like cases by 0.08 eV (23%). The other methods' errors in the energies were 9% in rev-vdW-DF2, 17% in RPBE-D3, 24% in HSE06-D3 and 19% in ωB97M-V. None of those adsorbates had Mo, so this case counts as unchecked. In 76 adsorptions of molecules on silicon and, less often, its oxide and nitride, mostly weak ones, the mean differences from our values corrected to CCSD(T) were 8% (0.05 eV) for r²SCAN+rVV10, 10% for rev-vdW-DF2, 12% for ωB97M-V, 15% for RPBE-D3 and 17% for HSE06-D3. In 70 random cases, two searches that were at least as thorough as this one differed by over 0.05 eV in five (by up to 1.2 eV, or about 50%), and in a sixth only one of them found a minimum with the molecule whole. So a lower structure is missed in a few per cent or more. In 25 cases, 1.3 to 2 times the area moved the energy by 0.02 eV on average (1%), and 0.19 at most. In 27 cases on nine crystalline faces, a slab half as thick again moved it by 0.01 eV on average (1%) and 0.08 at most, but on rutile TiO₂(110) the thickness moved it by up to 0.3 eV (12%).", "notes": ["Binding on this face changes with the number of layers. On the bare slab, split water is bound about 0.1 eV (6%) more weakly than with five or six."], "adsorption_energy_eV": {"r²SCAN+rVV10": -1.15, "rev-vdW-DF2": -0.77, "RPBE-D3": -0.6, "HSE06-D3": -1.16, "ωB97M-V": -1.25}, "agreement": "The 5 functionals agree on the sign. They span 0.65 eV, or 57% of r²SCAN+rVV10's value.", "log10_of_the_desorption_rate_per_s": {"about": "Only an estimate, which takes the binding energy for the barrier. Its prefactor of 1e16 per second is assumed, and could be off by two or three powers of ten. Each 0.1 eV of error in the energy is about another, and r²SCAN+rVV10 mostly binds too strongly, so the true rate is probably higher, and may lie outside the range. A reaction may come first.", "150 °C": {"r²SCAN+rVV10": 2, "range_over_the_functionals": [1, 9]}, "300 °C": {"r²SCAN+rVV10": 6, "range_over_the_functionals": [5, 11]}}, "in_r²SCAN+rVV10": {"geometry": {"about": "A bond here is a distance within 0.4 Å of the sum of two covalent radii, or 0.3 Å with H, and a partial one within about 0.7 Å.", "binding": "Its O is near enough to the surface's Sn for a long or partial bond.", "bonds_to_the_surface": {"adsorbate O (which had bonds to 1 C) to surface Sn (which had bonds to 5 O)": {"ang": [2.46], "bond_index_ICOBI": [0.16]}}, "height_of_its_lowest_O_over_the_outermost_O_ang": 0.91, "its_most_changed_bonds_free_and_adsorbed_ang": {"Mo–C": [[2.054, 2.001], [2.054, 2.001], [2.054, 2.094], [2.054, 2.086]], "C–O": [[1.141, 1.158], [1.141, 1.158], [1.141, 1.134], [1.141, 1.137]]}, "largest_move_in_the_slab_but_for_H_ang": {"O": 0.09}, "shortest_distance_to_its_periodic_images_ang": 7.73}, "parts_of_the_energy_eV": {"straining_the_slab": 0.08, "straining_the_adsorbate": 0.17, "joining_the_two_in_those_shapes": -1.4}, "rVV10's_term_within_the_whole_eV": -0.51, "bader_charges_e": {"net_on_the_adsorbate's_atoms": 0.04, "at_its_closest_bonds_before_and_after": {"adsorbate O (which had bonds to 1 C)": [-1.18, -1.24], "surface Sn (which had bonds to 5 O)": [2.53, 2.58]}}, "dipole_of_the_free_adsorbate_debye": 0.0, "shift_of_the_vacuum_level_on_adsorption_eV": -1.06, "other_relaxed_structures": [{"binding": "1 of its C is bonded to 1 O of the surface; its Mo is bonded to 1 O of the surface.", "closest_bonds": ["adsorbate C (which had bonds to 1 Mo and 1 O) to surface O (which had bonds to 2 Sn), 1.30 Å", "adsorbate Mo (which had bonds to 6 C) to surface O (which had bonds to 2 Sn), 2.17 Å"], "energy_from_the_same_zero_eV": -0.58}, {"binding": "1 of its C is bonded to 1 O of the surface; its Mo is bonded to 1 O of the surface.", "closest_bonds": ["adsorbate C (which had bonds to 1 Mo and 1 O) to surface O (which had bonds to 2 Sn), 1.28 Å", "adsorbate Mo (which had bonds to 6 C) to surface O (which had bonds to 2 Sn), 2.18 Å"], "energy_from_the_same_zero_eV": -0.37}], "structure": {"about": "In Å, from the slab's nearest atom, with z along the outward normal.", "cell_ang": [[11.709, 0.0, 0.0], [4.018, 10.997, 0.0], [0.0, 0.0, 34.0]], "adsorbate": ["Mo -2.08 0.16 4.70", "C -3.65 -0.28 6.00", "O -4.52 -0.57 6.68", "C -1.12 1.49 6.00", "O -0.55 2.20 6.68", "C -3.21 1.79 4.04", "O -3.85 2.70 3.83", "C -1.00 -1.37 5.54", "O -0.41 -2.22 6.01", "C -2.75 -1.10 3.30", "O -2.95 -1.84 2.44", "C -0.66 0.36 3.30", "O 0.11 0.29 2.44"], "nearest_atoms_of_the_slab": ["Sn 0.00 0.00 0.00", "Sn -2.64 -1.84 0.00", "O 0.60 1.96 0.16", "O -4.68 -1.74 0.16", "O 2.04 -0.10 0.23", "O -3.24 -3.79 0.23", "O -1.90 2.69 1.52", "O -4.51 0.87 1.52", "O -2.04 0.10 0.20", "O -0.61 -1.94 0.26", "O 1.91 -2.75 1.54", "O -0.71 -4.58 1.54", "Sn -3.24 1.82 0.33", "O -4.45 3.55 0.28", "Sn 2.62 1.83 -0.06", "Sn -5.25 -3.68 -0.06"]}}, "orbital_levels_from_the_vacuum_eV": {"about": "A thin slab's edges differ from a thick crystal's, and may be those of either face. An empty level within 1.2 eV of the vacuum is left out.", "r²SCAN+rVV10": {"clean_slab_over_the_whole_zone": {"highest_filled": -7.83, "lowest_empty": -6.4}, "free_adsorbate": {"highest_filled": -6.56, "lowest_empty": -2.65}, "with_the_adsorbate_on_the_mesh": {"highest_filled": -6.68, "lowest_empty": -5.31, "shares_of_those_on_the_adsorbate": [0.94, 0.01]}}, "HSE06": {"clean_slab_over_the_whole_zone": {"highest_filled": -8.64, "lowest_empty": -6.22}, "free_adsorbate": {"highest_filled": -6.91, "lowest_empty": -2.27}, "with_the_adsorbate_on_the_mesh": {"highest_filled": -7.03, "lowest_empty": -5.14, "shares_of_those_on_the_adsorbate": [0.98, 0.01]}}}, "runs_below": "They are those on the slab with its adsorbate, and any that ran out of memory. The references' had like inputs, and are left out with their warnings. The first steps were stopped after six on purpose, which the DFT code can call a failure.", "run_times": ["relaxations with a learned potential, and not DFT (157 atoms): 47 s on one shared H100.", "search for poses with the learned potential PET-MAD-S 1.6.0 and D3 (157 atoms): 2,191 s on 16 vCPUs (AMD EPYC).", "r²SCAN+rVV10 first steps from several poses in the DFT code, 3 runs (157 atoms): 253 to 1,119 s each on 8 vCPUs (AMD EPYC, Intel Xeon).", "r²SCAN+rVV10 relaxation, 3 runs (157 atoms): 569 to 834 s each on 8 vCPUs (AMD EPYC, Intel Xeon).", "run in the DFT code that needed more memory, 6 runs: 197 to 1,691 s each on 8 vCPUs (AMD EPYC, Intel Xeon).", "r²SCAN+rVV10 single point, 7 runs (157 atoms): 200 to 1,270 s each on 16 vCPUs (AMD EPYC, Intel Xeon).", "rev-vdW-DF2 and RPBE single points, 2 runs (157 atoms): 148 to 151 s each on 8 vCPUs (Intel Xeon).", "HSE06 single point, 2 runs (157 atoms): 626 to 1,218 s each on 8 vCPUs (AMD EPYC, Intel Xeon).", "ωB97M-V single point, 2 runs (157 atoms): 1,662 to 1,690 s each on 16 vCPUs (AMD EPYC, Intel Xeon).", "rev-vdW-DF2 single point (157 atoms): 143 s on 16 vCPUs (Intel Xeon).", "RPBE single point (157 atoms): 106 s on 16 vCPUs (AMD EPYC)."]}